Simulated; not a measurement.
{"material": "amorphous Si₆₂Ca₂₂Al₁₆ oxynitride with 59% N", "family": "silicate glasses and oxynitrides", "design": {"base": "Si", "second": "Al", "second_percent": 16, "third": "Ca", "third_percent": 22, "fourth": null, "fourth_percent": 0, "nitrogen": 59}, "nominal_atomic_percent": {"Al": 6.92, "Ca": 9.51, "N": 33.49, "O": 23.27, "Si": 26.81}, "method": "One cell of this glass, which learned potentials quenched from the melt and DFT then relaxed. One cell's values scatter about the glass's. Springs kept the hot anions from pairing. So fast a quench leaves more disorder than a real glass has, and the composition may really crystallise or unmix. VASP then calculated the cells in r²SCAN+rVV10 at one k-point, without spin. A cell counts as relaxed if no force is over 0.15 eV/Å. A learned potential proposes how the ions follow a strain or a field, and directions in which it slides are pinned. That can leave one cell's modulus a fifth too high. The moduli are Voigt's averages, an upper bound. Neighbours are counted within 1.32 times the cation's usual distance to its three nearest anions, and their means are over the cations. The mean bond length averages each kind of bond's median. The formation energy is from the elements' crystals and molecules, whose runs had their own cutoff and k-meshes, with no correction. The electrons' responses are plain r²SCAN's. The spectrum is of independent electrons on a finer mesh, with the empty bands raised by HSE06's shift. Tauc's line is fitted where α is 30,000 to 200,000 per cm, and no gap is given where it ends well below the cells' lowest transitions. The index is at 633 nm, from ε∞ in a finite field, with that spectrum's dispersion.", "check_against_measurements": {"summary": "Against measurements on dense films and bulk glasses of oxides and oxynitrides, this method's mean error, and its root-mean-square error in a change, were: density 1% low and 5% (45 cases); Young's modulus 18% low and 21% (29 cases); index 1% high and 3% (34 cases); dielectric constant κ 3% low and 37% (76 cases); Tauc gap 13% low and 23% (31 cases, and 1 with no value). Over amorphous materials of all sorts, they were 1% high and 2% for 50 bond lengths, and 1% high and 13% for 53 coordination numbers. No formation energy or thermal conductivity was compared.", "properties": {"density": {"bar": "met", "least_change_taken_as_resolved": "12%"}, "Young's modulus": {"bar": "missed, with an error in a change of 21% (23% among films), against a bar of 11% and 64% for predicting no change", "least_change_taken_as_resolved": "26%"}, "refractive index": {"bar": "missed, with an error in a change of 4.1% among films, against a bar of 3.5% and 19% for predicting no change", "least_change_taken_as_resolved": "7%"}, "dielectric constant κ": {"bar": "missed, with an error in a change of 37% (45% among films), against a bar of 15% and 90% for predicting no change", "least_change_taken_as_resolved": "45%"}, "Tauc gap": {"bar": "missed, with an error in a change of 23%, against a bar of 9% and 39% for predicting no change", "least_change_taken_as_resolved": "26%"}, "mean bond length": {"bar": "missed, with an error in a change of 2.7% among films, against a bar of 2% and 22% for predicting no change", "least_change_taken_as_resolved": "4%"}, "mean coordination number": {"bar": "missed, with an error in a change of 13% (15% among films), against a bar of 10% and 69% for predicting no change", "least_change_taken_as_resolved": "17%"}}}, "atoms_in_the_cell": {"Al": 7, "Ca": 9, "N": 33, "O": 24, "Si": 27}, "density_g_per_cm3": 2.995, "youngs_modulus_gpa": 166.597, "mean_coordination": 4.488, "mean_bond_length_angstrom": 1.943, "formation_energy_ev_per_atom": -2.029, "bulk_modulus_gpa": 116.671, "shear_modulus_gpa": 66.005, "failures": [], "structure_from_the_learned_potential": {"cubic_cell_side_angstrom": 10.625, "positions_angstrom": {"Al": [[10.562, 6.876, 6.755], [6.983, 6.395, 2.807], [1.113, 2.103, 8.212], [3.339, 1.971, 3.288], [10.535, 9.901, 5.77], [1.989, 1.496, 0.21], [8.026, 1.732, 4.12]], "Ca": [[7.299, 9.958, 6.873], [5.863, 5.269, 9.953], [7.361, 4.958, 5.867], [0.566, 9.534, 8.779], [1.533, 4.384, 1.614], [7.572, 9.07, 10.587], [1.73, 4.16, 5.253], [5.947, 10.072, 3.837], [4.756, 8.445, 8.522]], "N": [[2.607, 8.239, 4.455], [9.974, 4.704, 10.594], [3.449, 9.579, 6.303], [2.72, 5.611, 3.589], [10.047, 4.737, 2.734], [4.003, 4.163, 1.646], [0.528, 7.542, 0.162], [0.765, 6.104, 8.337], [9.68, 0.527, 6.989], [8.781, 7.417, 6.617], [2.252, 2.705, 9.475], [4.783, 0.21, 8.446], [6.091, 2.492, 1.854], [3.573, 0.104, 3.396], [3.509, 5.286, 9.26], [0.472, 7.239, 2.945], [3.042, 7.648, 1.639], [7.899, 0.54, 2.629], [9.254, 9.344, 4.478], [6.622, 0.583, 0.021], [8.383, 6.629, 4.001], [5.893, 3.367, 6.63], [6.944, 1.032, 5.395], [7.338, 5.005, 1.58], [9.813, 1.896, 4.541], [1.291, 0.177, 4.938], [10.098, 2.042, 9.138], [7.304, 1.42, 8.22], [3.496, 1.576, 1.337], [0.814, 8.478, 6.643], [5.009, 2.869, 9.768], [3.992, 3.321, 4.398], [2.168, 10.052, 0.544]], "O": [[7.578, 3.423, 3.882], [4.817, 9.617, 1.374], [8.93, 6.78, 1.253], [8.574, 2.506, 0.751], [5.379, 7.479, 10.597], [5.843, 7.669, 2.54], [5.727, 5.113, 3.5], [1.984, 0.537, 7.937], [6.744, 8.482, 5.204], [0.59, 2.827, 6.69], [0.605, 2.391, 0.892], [0.07, 5.814, 5.302], [6.977, 5.802, 8.005], [9.02, 6.968, 9.243], [1.635, 2.441, 3.427], [2.647, 7.895, 9.42], [0.037, 0.337, 2.612], [3.345, 3.646, 7.174], [6.963, 8.387, 8.468], [3.836, 1.429, 6.128], [9.331, 9.099, 1.664], [3.042, 6.932, 7.081], [9.092, 10.12, 9.351], [8.532, 3.031, 6.552]], "Si": [[10.395, 6.204, 9.722], [0.572, 1.266, 3.842], [2.435, 8.179, 6.184], [8.276, 8.004, 5.031], [10.212, 7.728, 1.587], [9.842, 2.083, 6.199], [2.469, 6.369, 8.565], [6.665, 3.872, 2.658], [2.739, 9.972, 4.671], [10.038, 6.034, 3.788], [3.529, 0.351, 7.327], [7.041, 2.166, 6.649], [4.062, 4.657, 3.273], [7.352, 1.442, 1.23], [4.758, 7.966, 1.366], [2.104, 8.303, 0.33], [9.055, 5.104, 1.437], [9.275, 10.158, 2.927], [3.476, 10.503, 1.645], [2.235, 7.171, 3.186], [4.666, 2.794, 0.895], [4.406, 2.969, 6.052], [9.971, 2.876, 10.593], [7.877, 7.12, 8.044], [3.531, 3.627, 8.895], [8.965, 0.902, 8.56], [5.88, 1.246, 9.273]]}}, "structure_relaxed_by_dft": {"cubic_cell_side_angstrom": 10.61, "positions_angstrom": {"Al": [[10.553, 6.861, 6.754], [6.981, 6.393, 2.801], [1.117, 2.113, 8.201], [3.341, 1.981, 3.275], [10.528, 9.886, 5.762], [1.974, 1.486, 0.206], [8.007, 1.739, 4.114]], "Ca": [[7.313, 9.947, 6.858], [5.858, 5.265, 9.929], [7.357, 4.961, 5.857], [0.557, 9.52, 8.777], [1.538, 4.357, 1.608], [7.548, 9.04, 10.572], [1.721, 4.149, 5.25], [5.933, 10.056, 3.846], [4.751, 8.416, 8.48]], "N": [[2.619, 8.234, 4.443], [9.956, 4.681, 10.574], [3.447, 9.567, 6.297], [2.705, 5.606, 3.593], [10.042, 4.725, 2.729], [3.992, 4.152, 1.653], [0.531, 7.534, 0.155], [0.767, 6.088, 8.328], [9.667, 0.521, 6.975], [8.774, 7.415, 6.613], [2.235, 2.727, 9.478], [4.772, 0.198, 8.454], [6.073, 2.483, 1.855], [3.575, 0.114, 3.393], [3.522, 5.288, 9.249], [0.472, 7.237, 2.938], [3.045, 7.627, 1.632], [7.883, 0.539, 2.635], [9.237, 9.33, 4.478], [6.615, 0.576, 0.023], [8.374, 6.612, 4.003], [5.882, 3.377, 6.622], [6.928, 1.035, 5.389], [7.326, 4.996, 1.577], [9.796, 1.897, 4.527], [1.287, 0.186, 4.922], [10.091, 2.023, 9.132], [7.29, 1.415, 8.206], [3.486, 1.573, 1.327], [0.817, 8.467, 6.639], [4.998, 2.861, 9.75], [3.983, 3.322, 4.396], [2.167, 10.035, 0.538]], "O": [[7.56, 3.425, 3.876], [4.808, 9.605, 1.363], [8.921, 6.761, 1.251], [8.561, 2.497, 0.758], [5.385, 7.469, 10.573], [5.858, 7.682, 2.531], [5.712, 5.12, 3.49], [1.979, 0.542, 7.93], [6.727, 8.463, 5.207], [0.585, 2.824, 6.682], [0.598, 2.372, 0.906], [0.083, 5.811, 5.293], [6.968, 5.797, 7.994], [9.008, 6.962, 9.237], [1.635, 2.444, 3.414], [2.649, 7.888, 9.392], [0.035, 0.325, 2.603], [3.325, 3.637, 7.167], [6.952, 8.383, 8.449], [3.851, 1.423, 6.129], [9.291, 9.081, 1.665], [3.037, 6.909, 7.056], [9.069, 10.091, 9.327], [8.516, 3.032, 6.537]], "Si": [[10.382, 6.188, 9.712], [0.569, 1.27, 3.825], [2.435, 8.168, 6.169], [8.264, 7.988, 5.027], [10.196, 7.723, 1.579], [9.825, 2.078, 6.185], [2.47, 6.355, 8.547], [6.646, 3.867, 2.648], [2.738, 9.97, 4.668], [10.031, 6.025, 3.779], [3.529, 0.348, 7.328], [7.022, 2.173, 6.646], [4.052, 4.661, 3.274], [7.339, 1.434, 1.233], [4.756, 7.954, 1.361], [2.109, 8.29, 0.324], [9.043, 5.083, 1.432], [9.253, 10.139, 2.93], [3.47, 10.49, 1.645], [2.229, 7.165, 3.18], [4.656, 2.791, 0.888], [4.397, 2.97, 6.045], [9.958, 2.862, 10.582], [7.873, 7.117, 8.035], [3.523, 3.624, 8.888], [8.95, 0.899, 8.549], [5.869, 1.244, 9.268]]}}, "run_times": ["melt and quench on the learned potential PET-MAD-S 1.6 (with VASP's single points, to correct its pressure), 6 runs (97 to 104 atoms): 5,362 to 8,436 s each on 4 vCPUs (AMD EPYC).", "r²SCAN+rVV10 relaxation in VASP, 6 runs (97 to 104 atoms): 302 to 1,426 s each on 16 vCPUs (AMD EPYC, Intel Xeon).", "r²SCAN response to a field in VASP, 4 runs (97 to 104 atoms): 1,335 to 2,182 s each on 16 vCPUs (AMD EPYC).", "r²SCAN+rVV10 force constants in VASP, 4 runs (97 to 104 atoms): 546 to 713 s each on 16 vCPUs (AMD EPYC, Intel Xeon).", "r²SCAN+rVV10 elastic constants in VASP, 6 runs (97 to 104 atoms): 725 to 1,204 s each on 16 vCPUs (AMD EPYC, Intel Xeon).", "HSE06 levels in VASP, 4 runs (97 to 104 atoms): 104 to 287 s each on 16 vCPUs (AMD EPYC).", "r²SCAN optical spectrum in VASP, 4 runs (97 to 104 atoms): 649 to 771 s each on 16 vCPUs (AMD EPYC)."]}